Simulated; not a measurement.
{"series": "Defects on P's site in GaP, at a charge of +1, as scatterers of heat", "what_changes": "the guest", "about": "These values are gathered from the members' own records, and the series may have further members that aren't given here. A pair of members is compared in the methods that have both. The methods disagree on it if two put it in opposite orders, each by more than any stated margin, and it's otherwise too close to tell if one is within that margin. Signs are counted likewise. A percentage is null where the mean size is within the margin. Agreement between methods doesn't show that they're right.", "quantities": [{"quantity": "the thermal resistivity that 1e20 defects per cm³ add at 300 K, in m K/kW", "methods_and_checks": ["Each value is from VASP's force constants in that method, our T-matrix for one defect, and phono3py's Boltzmann equation, with our own sum over the three lowest branches. HSE06 and PBEsol take part of their force constants from r²SCAN, so the three aren't independent. Scattering by free carriers is left out, and for dopants that give them the measured added resistivity is typically four times r²SCAN's. For other impurities r²SCAN's is typically off by a factor of 1.6, either way. Both missed our pass mark of 1.5. Defects nearly always lower the conductivity, so the tally of signs says little here."], "members": [{"member": "a vacancy", "note": "It's rough in every method, for a reason that its own record gives.", "r²SCAN": 34.9, "HSE06": 31.2, "PBEsol": 37.3}, {"member": "O", "note": "It's rough in PBEsol, for a reason that its own record gives.", "r²SCAN": 19.6, "HSE06": 18.0, "PBEsol": 21.5}, {"member": "S", "r²SCAN": 2.73, "HSE06": 2.67, "PBEsol": 2.61}], "agreement": {"all methods": {"on_each_member's_sign": {"agree": 3, "disagree": 0}, "on_each_pair's_order": {"agree": 3, "disagree": 0}}, "HSE06 against r²SCAN": {"on_each_member's_sign": {"agree": 3, "disagree": 0}, "on_each_pair's_order": {"agree": 3, "disagree": 0}, "mean_difference": -1.79, "mean_absolute_difference_as_percent_of_the_mean_size": 9.4, "mean_absolute_difference_in_changes_between_members_as_percent_of_their_mean_size": 11.3}, "PBEsol against r²SCAN": {"on_each_member's_sign": {"agree": 3, "disagree": 0}, "on_each_pair's_order": {"agree": 3, "disagree": 0}, "mean_difference": 1.39, "mean_absolute_difference_as_percent_of_the_mean_size": 7.7, "mean_absolute_difference_in_changes_between_members_as_percent_of_their_mean_size": 7.8}}}, {"quantity": "the fall in the conductivity, as a mean over directions, at 300 K with 1e20 defects per cm³, in per cent", "methods_and_checks": ["Each value is from VASP's force constants in that method, our T-matrix for one defect, and phono3py's Boltzmann equation, with our own sum over the three lowest branches. HSE06 and PBEsol take part of their force constants from r²SCAN, so the three aren't independent. Scattering by free carriers is left out, and for dopants that give them the measured added resistivity is typically four times r²SCAN's. For other impurities r²SCAN's is typically off by a factor of 1.6, either way. Both missed our pass mark of 1.5. Defects nearly always lower the conductivity, so the tally of signs says little here."], "members": [{"member": "a vacancy", "note": "It's rough in every method, for a reason that its own record gives.", "r²SCAN": 78.2, "HSE06": 77.9, "PBEsol": 78.6}, {"member": "O", "note": "It's rough in PBEsol, for a reason that its own record gives.", "r²SCAN": 66.8, "HSE06": 67.0, "PBEsol": 67.9}, {"member": "S", "r²SCAN": 21.9, "HSE06": 23.2, "PBEsol": 20.4}], "agreement": {"margin": 1.0, "all methods": {"on_each_member's_sign": {"agree": 3, "disagree": 0}, "on_each_pair's_order": {"agree": 3, "disagree": 0}}, "HSE06 against r²SCAN": {"on_each_member's_sign": {"agree": 3, "disagree": 0}, "on_each_pair's_order": {"agree": 3, "disagree": 0}, "mean_difference": 0.4, "mean_absolute_difference_as_percent_of_the_mean_size": 1.1, "mean_absolute_difference_in_changes_between_members_as_percent_of_their_mean_size": 2.8}, "PBEsol against r²SCAN": {"on_each_member's_sign": {"agree": 3, "disagree": 0}, "on_each_pair's_order": {"agree": 3, "disagree": 0}, "mean_difference": 0.0, "mean_absolute_difference_as_percent_of_the_mean_size": 1.8, "mean_absolute_difference_in_changes_between_members_as_percent_of_their_mean_size": 4.6}}}, {"quantity": "the guest's mean stiffness against being moved alone, as a change in per cent from that of the atom that it replaces", "methods_and_checks": ["Each value is from VASP's force constants in that method, our T-matrix for one defect, and phono3py's Boltzmann equation, with our own sum over the three lowest branches. HSE06 and PBEsol take part of their force constants from r²SCAN, so the three aren't independent. Scattering by free carriers is left out, and for dopants that give them the measured added resistivity is typically four times r²SCAN's. For other impurities r²SCAN's is typically off by a factor of 1.6, either way. Both missed our pass mark of 1.5."], "members": [{"member": "O", "note": "It's rough in PBEsol, for a reason that its own record gives.", "r²SCAN": -38.0, "HSE06": -35.0, "PBEsol": -38.0}, {"member": "S", "r²SCAN": -38.0, "HSE06": -38.0, "PBEsol": -37.0}], "agreement": {"margin": 2.0, "all methods": {"on_each_member's_sign": {"agree": 2, "disagree": 0}, "on_each_pair's_order": {"agree": 0, "disagree": 0, "too_close_to_tell": 1}}, "HSE06 against r²SCAN": {"on_each_member's_sign": {"agree": 2, "disagree": 0}, "on_each_pair's_order": {"agree": 0, "disagree": 0, "too_close_to_tell": 1}, "mean_difference": 1.5, "mean_absolute_difference_as_percent_of_the_mean_size": 3.9, "mean_absolute_difference_in_changes_between_members_as_percent_of_their_mean_size": null}, "PBEsol against r²SCAN": {"on_each_member's_sign": {"agree": 2, "disagree": 0}, "on_each_pair's_order": {"agree": 0, "disagree": 0, "too_close_to_tell": 1}, "mean_difference": 0.5, "mean_absolute_difference_as_percent_of_the_mean_size": 1.3, "mean_absolute_difference_in_changes_between_members_as_percent_of_their_mean_size": null}}}]}